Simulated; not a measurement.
{"formula": "Sr2Ni3PtGe4", "space_group": "P-4m2", "property": "electric field gradients and quadrupole couplings", "method": {"name": "r²SCAN", "program": "our DFT code", "known_error": "These runs use's own PAW data, which differ from the ground state's."}, "notes": ["The gradients are for atoms at rest. Vzz is the tensor's principal value of largest size. A coupling is the size of eQVzz/h, for the isotope's tabulated quadrupole moment Q (Stone, IAEA, INDC(NDS)-0833, 2021). A site's number counts its element's sites in the structure's order.", "Spin–orbit coupling is left out, which can move the gradients at and beside Pt. In our tests it moved some heavy elements' by next to nothing, and Bi's in Bi₂Se₃ by over half.", "We haven't compared a gradient at Pt with measurement, so the known error doesn't cover it."], "caution": "Some of these results are doubtful; see the notes after them.", "structure": {"cell": {"a": 4.217, "c": 9.997}, "sites": [["Sr", "2g", 0, 0.5, 0.2551], ["Ni", "1a", 0, 0, 0], ["Ni", "2g", 0, 0.5, 0.6198], ["Pt", "1b", 0.5, 0.5, 0], ["Ge", "1c", 0.5, 0.5, 0.5], ["Ge", "1d", 0, 0, 0.5], ["Ge", "2g", 0, 0.5, 0.868]], "relaxed_in": "r²SCAN", "starting_structure": "a calculated one from the Alexandria database"}, "values": {"sites": {"Sr": {"Vzz_1e21_V_per_m2": 0.6, "asymmetry": 0.97, "isotope": "87Sr", "quadrupole_coupling_size_MHz": 4.42, "highest_NQR_line_MHz": 0.676}, "Ni1": {"Vzz_1e21_V_per_m2": 0.89, "asymmetry": 0.0, "isotope": "61Ni", "quadrupole_coupling_size_MHz": 3.49, "highest_NQR_line_MHz": 1.75}, "Ni2": {"Vzz_1e21_V_per_m2": -2.84, "asymmetry": 0.03, "isotope": "61Ni", "quadrupole_coupling_size_MHz": 11.1, "highest_NQR_line_MHz": 5.56}, "Pt": {"Vzz_1e21_V_per_m2": 5.29, "asymmetry": 0.0, "Vzz_axis": "along c"}, "Ge1": {"Vzz_1e21_V_per_m2": -10.1, "asymmetry": 0.0, "isotope": "73Ge", "quadrupole_coupling_size_MHz": 48.0, "highest_NQR_line_MHz": 8.0}, "Ge2": {"Vzz_1e21_V_per_m2": -10.3, "asymmetry": 0.0, "isotope": "73Ge", "quadrupole_coupling_size_MHz": 48.9, "highest_NQR_line_MHz": 8.15}, "Ge3": {"Vzz_1e21_V_per_m2": -1.12, "asymmetry": 0.25, "isotope": "73Ge", "quadrupole_coupling_size_MHz": 5.28, "highest_NQR_line_MHz": 0.876}}}, "ground_state": {"method": "r²SCAN", "program": "our DFT code", "energy_above_hull_meV_per_atom": 49, "magnetic_order": "none"}, "notes_on_the_results": {"notes": ["By Löwdin's projections in our DFT code, Pt's d orbitals hold 8.97 electrons, and dxy + dx²−y² − (dxz + dyz)/2 − dz² is −0.07, with z along the axis of Vzz. These counts move charge from anions to cations, so they compare only between sites with like neighbours, and to about 0.03 electron. A positive imbalance makes Vzz more positive, but uneven p orbitals, which aren't counted, often outweigh it.", "The gradient at Pt is what is left of large parts that cancel.", "The gradient at Ni1 and Ni2 is less sure than the known error says. In our repeats of gradients over 0.3 × 10²¹ V/m² that passed our other checks, our DFT code's and VASP's sizes differed by over a quarter at 17 of 48 sites of Ni, against 4% of the sites of most other elements.", "At Sr, Ni1, Ni2, Ge1, Ge2 and Ge3, a coarser mesh of k-points may change the gradient by up to a quarter, or by 0.04 × 10²¹ V/m² where it is small.", "Where the asymmetry is near 1, Vzz's sign and axis say little."]}, "run_times": {"this_property": ["Our DFT code, r²SCAN single point with electric field gradients (10 atoms, 2,250 k-points): 3.1 min on 4 vCPUs (Intel Xeon).", "Our DFT code, r²SCAN single point with electric field gradients on a coarser k-mesh as a check (10 atoms, 1,024 k-points): 1.8 min on 4 vCPUs (Intel Xeon).", "Our DFT code, r²SCAN single point (10 atoms, 486 k-points): 51 s on 4 vCPUs (AMD EPYC).", "Together these used 23 vCPU-minutes."]}}